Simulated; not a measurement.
{"material": "amorphous Ge₃₆As₂₆Te₃₈", "family": "selector and phase-change alloys", "design": {"base": "As", "second": "Ge", "second_percent": 36, "third": "Te", "third_percent": 38, "fourth": null, "fourth_percent": 0}, "nominal_atomic_percent": {"As": 26.0, "Ge": 36.0, "Te": 38.0}, "method": "A learned potential (a NEP) cooled 6 melts of about 100 atoms (starting temperature 1200 K) at 0.7 K/ps, under 0.3 GPa, and another, PET-MAD, annealed them. r²SCAN+rVV10 then relaxed each glass's atoms and volume at 0 K. The melts were cooled under a load, which was chosen to bring six trial glasses near their measured densities. So fast a quench leaves more disorder than a real glass has, and the composition may really crystallise or unmix. The cells were relaxed in r²SCAN+rVV10 at one k-point, without spin, first by VASP and then more tightly by our DFT code, which moved a cell's atoms by up to 0.24 Å. The density, the neighbours, the spectrum and HSE06's levels are our DFT code's, of the cells as it left them. The moduli, the formation energy and any dielectric constant are VASP's, of the cells as VASP had left them. A cell counts as relaxed if no force is over 0.15 eV/Å. A learned potential proposes how the ions follow a strain or a field, and directions in which it slides are pinned. That can leave one cell's modulus a fifth too high. The moduli are Voigt's averages, an upper bound. Neighbours are counted within 0.4 Å of the sum of their covalent radii but not across four-membered rings, and their means are over the atoms. The mean bond length averages each kind of bond's median. The formation energy is from the elements' crystals and molecules, whose runs had their own cutoff and k-meshes, with no correction. The electrons' responses are plain r²SCAN's. The spectrum is our DFT code's, of independent electrons on a 2×2×2 mesh, with the empty bands raised by HSE06's shift. Tauc's line is fitted where α is 100,000 to 400,000 per cm. The index is at 1550 nm, from that spectrum alone. The index leaves out the defects' absorption, below the Tauc gap or under 0.25 eV in r²SCAN. A nearly gapless cell's index can be a fifth from the others'. The gap between a cell's HSE06 levels is left out where its gap at Γ in r²SCAN+rVV10 is under 0.25 eV, as such a cell may have a lower state with spin. In plain r²SCAN the mean gap of the cells whose HSE06 gaps are given is 0.51 eV at Γ, but 0.27 eV on the spectrum's mesh, so a gap at Γ can overstate a cell's band gap.", "check_against_measurements": {"summary": "Against measurements on chalcogenide films and glasses, this method's mean error, and its root-mean-square error in a change, were: density 3% low and 4% (32 cases, and 1 with no value); Young's modulus 14% low and 20% (32 cases); index 7% high and 11% (18 cases); dielectric constant κ 4% high and 24% (8 cases, and 2 with no value); Tauc gap 22% low and 29% (27 cases). Over amorphous materials of all sorts, they were 1% high and 2% for 50 bond lengths, and 1% high and 13% for 53 coordination numbers. Between like materials the Tauc gap did no better than predicting no change. There were too few cases to judge dielectric constant κ. No formation energy or thermal conductivity was compared. The check didn't have our DFT code's relaxation, spectra and levels, so the errors with those are untested.", "properties": {"density": {"bar": "met", "least_change_taken_as_resolved": "10%"}, "Young's modulus": {"bar": "missed, with an error in a change of 20%, against a bar of 13% and 44% for predicting no change", "least_change_taken_as_resolved": "22%"}, "refractive index": {"bar": "missed, with an error in a change of 11%, against a bar of 3.5% and 22% for predicting no change", "least_change_taken_as_resolved": "13%"}, "mean bond length": {"bar": "missed, with an error in a change of 2.7% among films, against a bar of 2% and 22% for predicting no change", "least_change_taken_as_resolved": "4%"}, "mean coordination number": {"bar": "missed, with an error in a change of 13% (15% among films), against a bar of 10% and 69% for predicting no change", "least_change_taken_as_resolved": "17%"}}, "failed": {"Tauc gap, between like materials": "an error in a change of 29%, against a bar of 9% and 24% for predicting no change"}}, "density_g_per_cm3": {"mean": 5.33, "standard_error": 0.03, "cells": 6}, "youngs_modulus_gpa": null, "refractive_index": {"mean": 4.436, "standard_error": 0.088, "cells": 6}, "static_dielectric_constant": {"mean": 24.219, "standard_error": 2.463, "cells": 2}, "tauc_gap_ev": {"mean": 0.56, "standard_error": 0.027, "cells": 6}, "mean_coordination": {"mean": 2.973, "standard_error": 0.021, "cells": 6}, "mean_bond_length_angstrom": {"mean": 2.583, "standard_error": 0.003, "cells": 6}, "formation_energy_ev_per_atom": {"mean": 0.074, "standard_error": 0.003, "cells": 6}, "reuss_lower_bound_on_youngs_modulus_gpa": null, "neighbours": {"As": {"As": {"number": 1.333, "median_distance_angstrom": 2.478}, "Ge": {"number": 1.327, "median_distance_angstrom": 2.483}, "Te": {"number": 0.385, "median_distance_angstrom": 2.646}}, "Ge": {"As": {"number": 0.958, "median_distance_angstrom": 2.483}, "Ge": {"number": 0.713, "median_distance_angstrom": 2.512}, "Te": {"number": 2.028, "median_distance_angstrom": 2.655}}, "Te": {"As": {"number": 0.263, "median_distance_angstrom": 2.646}, "Ge": {"number": 1.921, "median_distance_angstrom": 2.655}, "Te": {"number": 0.053, "median_distance_angstrom": 2.806}}}, "spectrum": {"note": "Near and below the gap it includes the defect states that so fast a quench leaves. There one cell's transition can dominate, and so coarse a mesh can exaggerate it. Points that those lowest transitions dominate are left out.", "photon_energy_ev": [0.1, 1.1, 1.6, 2.1, 2.6, 3.1, 3.6], "epsilon_2": [0.0, 6.878, 10.865, 13.436, 14.762, 15.425, 15.284]}, "each_cells_hse06_gap_between_levels_at_gamma_ev": [0.75, 0.605, 0.722, null, 0.69, 0.955], "hse06_shift_of_the_spectrum_ev": 0.284, "each_cells_refractive_index": [4.319, 4.608, 4.711, 4.547, 4.189, 4.253], "notes_on_the_results": {"why_null": "Values of youngs_modulus_gpa and reuss_lower_bound_on_youngs_modulus_gpa that aren't known to be sound are left out.", "remarks": ["Cell 2 gave no response to a field. As VASP had left it, its gap in r²SCAN is under 0.25 eV on the spectrum's finer mesh, which is too narrow for a finite field, and its response is left out.", "Cell 4 gave no response to a field. As VASP had left it, its gap in r²SCAN is under 0.25 eV, which is too narrow for a finite field.", "HSE06's highest filled and lowest empty levels at Γ may be a defect's.", "HSE06's shift is how much further apart it puts the six levels on each side of the gap, on average, than r²SCAN does.", "Tauc's line is fitted to the cells' mean r²SCAN spectrum of independent electrons, raised by HSE06's shift, where α is 100,000 to 400,000 cm⁻¹.", "The cells that have a spectrum have a mean density of 5.330 g/cm³.", "These cells' mean spectrum absorbs at the index's wavelength (α is about 40,000 cm⁻¹), so that figure is the real part."]}, "run_times": ["melt and quench on a learned NEP in LAMMPS, and an anneal on PET-MAD-S 1.6, 6 runs (100 atoms): 849 to 1,056 s each on 4 vCPUs (AMD EPYC).", "r²SCAN+rVV10 relaxation in our DFT code, 6 runs (100 atoms): 82 to 216 s each on 8 vCPUs (AMD EPYC, Intel Xeon).", "r²SCAN optical spectrum and HSE06 levels in our DFT code, 6 runs (100 atoms): 108 to 357 s each on 16 vCPUs (AMD EPYC, Intel Xeon)."]}